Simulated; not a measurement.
{"formula": "Sn5SeS4", "space_group": "I4/mmm", "property": "band gap", "method": {"name": "HSE06, without phonons or spin–orbit coupling, but for the values that name the coupling", "program": "dft", "known_error": "In our tests HSE06 closed several narrow gaps, of up to 0.3 eV, and an optical one of 0.75 eV. A zero can also be false where the real crystal has a lower symmetry."}, "notes": ["The calculation keeps the crystal's symmetry, so it could miss a gap that needs orbitals or charges to order, or atoms to pair.", "The change that spin–orbit coupling makes to the gap is from HSE06 made self-consistent with it.", "A gap that the coupling opens usually lies between inverted bands.", "The remaining notes are on the crystal's structure and ground state.", "The ground state's two gaps alone don't show whether spin–orbit coupling has inverted the bands."], "caution": "The crystal's structure or ground state is in some doubt; see the notes after the results.", "values": {"band_gap_eV": 0.0, "band_gap_with_spin_orbit_eV": 0.15}, "measured": ["Measured on SnS0.8Se0.2 (alloy, orthorhombic, Pnma): smallest direct gap 1.2 eV (film, UV-Vis transmission)."], "structure": {"cell": {"a": 4.12, "c": 29.106}, "sites": [["Sn", "2a", 0, 0, 0], ["Sn", "4e", 0, 0, 0.1999], ["Sn", "4e", 0, 0, 0.3975], ["Se", "2b", 0, 0, 0.5], ["S", "4e", 0, 0, 0.1011], ["S", "4e", 0, 0, 0.2996]], "relaxed_in": "r²SCAN+rVV10", "starting_structure": "a calculated one from the Alexandria database"}, "ground_state": {"method": "r²SCAN+rVV10", "program": "dft", "energy_above_hull_meV_per_atom": 88, "band_gap_eV": 0.0, "band_gap_with_spin_orbit_eV": 0.12, "magnetic_order": "none"}, "notes_on_the_results": {"notes": ["The bands touch, cross or nearly do, so any gap is under 0.05 eV.", "The band edges aren't followed once the gap has closed, so how far the bands overlap or have crossed is unknown.", "The remaining notes are on the crystal's structure and ground state.", "The ground state's bands, in r²SCAN+rVV10, touch or overlap only slightly, and that functional can close a real gap."]}, "run_times": {"this_property": ["HSE06 single point with band energies (10 atoms, 81 k-points, bands at 6 k-points): 22 s on 16 vCPUs (AMD EPYC).", "HSE06+SOC single point with band energies, 5 runs (10 atoms, 81 k-points): from 97 s (bands at 3 k-points) to 2.3 min (bands at 12 k-points) on 32 vCPUs (AMD EPYC), summing to 9.4 min.", "Together these used 5.1 vCPU-hours."]}}